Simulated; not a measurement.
{"fragment": "F", "formula": "F", "face": "Mo(110)", "about": "Part of a network of reactions for the thermal atomic layer deposition of Mo on itself. The slab was cut from the crystal at rev-vdW-DF2's lattice (a = 3.149 Å), and is 6.7 Å thick, with its lowest 50% of atoms held. In rev-vdW-DF2's tests of this slab with Cl, CO and an adatom, a finer k-mesh than the energies' moved an energy of adsorption by up to 0.03 eV (1.5%), a wider cell (where the site was the same) by 0.02 eV (0.8%), and more held layers by 0.02 eV (0.9%), where the percentages are of those energies' mean size. ", "method": "Plane-wave PAW DFT. rev-vdW-DF2 made the structures and vibrations, from starts that learned potentials proposed, and r²SCAN+rVV10, optB88-vdW and RPBE are single points on those structures. optB88-vdW is close kin to rev-vdW-DF2, so their agreement shows little, and RPBE has no dispersion, so it binds large fragments too weakly. A star marks what is adsorbed. Each fragment is alone in its cell on a clean face, where a film that grows is crowded and rough. Energies are electronic, with no zero-point energy unless they say so. The slab is Mo64, with its lowest 32 atoms held, in a cell of 1.12 nm² by 22.5 Å, with a dipole correction. Its k-mesh is 2×2 shifted for structures and 3×3 for energies, which are extrapolated from a Gaussian smearing of 0.2 eV. Each energy had a search for lower electronic states. rev-vdW-DF2's also tested for a magnet, and the other methods have spin only where it found one. Free molecules and solids were relaxed in rev-vdW-DF2 too, in cells and meshes of their own, and each method has one cutoff for them and the slab. Atoms count as bonded within 1.22 times the sum of their covalent radii plus 0.1 Å, and hollows of different stacking aren't told apart. Wavenumbers are with the slab held still, so by the reduced mass the stretch of a bond to one of its atoms is too low, by up to about half where that atom is much the lighter.", "search": "The learned potential PET-MAD relaxed 32 starts, which were made by docking it at random sites. Another learned potential relaxed 48 more starts. DFT relaxed 3 of the proposed structures.", "known_errors": ["Against 9 binding energies of H, O and small molecules on Ru, Rh and Ir, derived from measurements, the mean absolute error was 0.33 eV (29% of the mean size) in rev-vdW-DF2, 0.49 (43%) in r²SCAN+rVV10, 0.33 (29%) in optB88-vdW and 0.29 (25%) in RPBE. In rev-vdW-DF2, all of them were too strong. RPBE's error is mostly that of NH₃ and two alkanes, which it binds too weakly or not at all. In rev-vdW-DF2, 7 differences between them of over 0.2 eV (0.61 on average) were 25% off, and 100% had the right sign. So rev-vdW-DF2 missed our pass mark (0.2 eV and 25%, with differences under 50% off and 85% right in sign). Trends between faces are barely tested. No measured case had a halogen, a precursor or a large ligand, or was on Mo or a compound.", "A random 75 early fragments were searched again, about three times as hard and from another seed. In rev-vdW-DF2 that found a state over 0.1 eV lower (3% of a mean formation energy) in 6 of them, by at most 0.8 eV. The larger ones among them had had about 50 to 65 starts on PET-MAD, where later ones have 112."], "adsorption_energy_eV": {"reaction": "F(g) → F*", "unpaired_electrons_in_the_gas": 1, "rev-vdW-DF2": -5.18, "r²SCAN+rVV10": -5.14, "optB88-vdW": -5.18, "RPBE": -4.61, "range": "0.57 eV, 11% of their mean size (0.04 eV without RPBE)", "signs": "agree"}, "formation_energy_eV": {"reaction": "HF(g) → F* + 0.5 H2(g)", "rev-vdW-DF2": -1.29, "r²SCAN+rVV10": -1.47, "optB88-vdW": -1.38, "RPBE": -0.93, "range": "0.54 eV, 43% of their mean size (0.18 eV without RPBE)", "signs": "agree"}, "desorption": {"about": "Whole, by detailed balance with an ideal gas, assuming that every collision sticks with no barrier, on 15 sites a nm². It may react sooner. The adsorbate's atoms vibrate harmonically on a rigid slab, with imaginary modes and those under 50 cm⁻¹ raised to that, which understates the entropy of what is loosely bound.", "°C": [200, 300, 400], "rev-vdW-DF2_zero_point_change_on_adsorbing_eV": 0.04, "free_energy_of_adsorption_at_10_Pa_eV": {"rev-vdW-DF2": [-4.17, -3.96, -3.75], "r²SCAN+rVV10": [-4.13, -3.92, -3.71], "optB88-vdW": [-4.17, -3.96, -3.75], "RPBE": [-3.6, -3.39, -3.18]}, "log10_rate_constant_per_s": {"rev-vdW-DF2": [-40.1, -30.6, -23.9], "r²SCAN+rVV10": [-39.7, -30.3, -23.6], "optB88-vdW": [-40.1, -30.6, -23.9], "RPBE": [-34.1, -25.6, -19.6], "range": [6.0, 5.0, 4.3], "range_without_RPBE": [0.4, 0.3, 0.3]}}, "in_rev-vdW-DF2": {"bonded": "F to 3 Mo", "bonds_to_the_slab_Å": {"F1–Mo(s)": [2.14, 2.32, 2.32]}, "bader_charge_e": -0.73, "work_function_eV": {"clean": 4.84, "with_it": 4.85}, "d_band_centre_of_the_bonded_atoms_when_clean_eV": -0.21, "largest_move_of_a_slab_atom_Å": 0.11, "wavenumbers_cm-1": "137 198 361", "poses_and_their_eV_above_it_on_the_structures_mesh": [["F to 3 Mo", 0.0], ["F to 2 Mo", 0.03], ["F to 1 Mo", 0.31]], "structure_Å": "F1 0.00 0.00 1.49; Mo(s) 1.61 0.80 0.03; Mo(s) -0.22 -1.78 0.03; Mo(s) -1.27 0.90 0.03"}, "run_times": ["a search for a fragment's poses with the learned potential PET-MAD (65 atoms): 41 s on 16 vCPUs (AMD EPYC).", "relaxations with a learned potential, and not DFT (65 atoms): 3 s on one shared H100.", "rev-vdW-DF2 relaxation of a slab, 4 runs (64 to 65 atoms): 29 to 53 s each on 16 vCPUs (AMD EPYC).", "rev-vdW-DF2 single point on a slab, with a search for lower electronic states, 4 runs (64 to 65 atoms): 19 to 242 s each on 16 vCPUs (AMD EPYC).", "r²SCAN+rVV10 single point on a slab, with a search for lower electronic states, 2 runs (64 to 65 atoms): 101 to 123 s each on 16 vCPUs (AMD EPYC).", "optB88-vdW single point on a slab, with a search for lower electronic states, 2 runs (64 to 65 atoms): 36 to 37 s each on 16 vCPUs (AMD EPYC).", "RPBE single point on a slab, with a search for lower electronic states, 2 runs (64 to 65 atoms): 32 s each on 16 vCPUs (AMD EPYC).", "rev-vdW-DF2 force constants of an adsorbate by finite differences in the DFT code (65 atoms): 57 s on 16 vCPUs (AMD EPYC)."]}